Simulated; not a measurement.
{"material": "Mo₃Ge on InGaP₂(001)", "family": "metallic compounds on III–V and II–VI semiconductors", "design": {"semiconductor": "InGaP2", "face": "(001)", "contact": "Mo3Ge"}, "name": "Mo₃Ge on InGaP₂(001)", "semiconductor": "InGaP2", "semiconductor_face": "(001)", "contact": "Mo3Ge", "contact_structure": "A15", "contact_space_group": "Pm-3n", "spin": "none, so any magnetic order is left out", "terminating_element": null, "segregated_element": null, "method": "Periodic cells of alternating semiconductor and contact, each with two interfaces and its own orientation of the contact, which takes the strain. The learned potential PET-MAD chose each cell's endings and arrangement. Our DFT code then relaxed all but the semiconductor's middle in r²SCAN (PAW, 480 eV). A barrier joins r²SCAN's Fermi level to the bulk's HSE06 band edges through the electrostatic potential in that middle, with spin–orbit coupling in the valence edge. It and the interface energy are means of the cell's two interfaces. The interface energy is against the bulk semiconductor and the strained contact, whose strain energy is the learned potential's, at the chemical potentials given, which are in the middle of any range that is left free, and against the pure element for any added atoms. That with no reservoir has each cell at the potentials that favour it least, of those that the two crystals allow with the difference between the two mixed elements held as given. A relaxation has settled once its forces are under 0.12 eV/Å and the next step promises under 0.03 eV, or once they are under 0.35 eV/Å and two steps have gained under 0.03 eV.", "check_against_measurements": {"summary": "This method failed its comparison with measurements on such contacts. Against 47 published barriers of cleanly laid contacts on III–V crystals, nearly all pure metals and two on an antimony-covered face, it was 0.30 eV off (root mean square), and 0.19 eV too low on average. The difference between two contacts on one crystal was 0.22 eV off, which is worse than the 0.17 eV of predicting none, though the difference between two semiconductors under one metal did beat that. These compounds, the ordered alloys and interface energies are unchecked. So these values are this method's, and aren't known to be a real contact's.", "properties": {}}, "notes": ["with one cell, the barrier is that of the arrangement found, and another search could give a different one", "every interface is clean and at 0 K; the search lets the outer 3 to 4 Å of each crystal mix, which for a reactive metal can take up most or all of the contact, as that may be only 11 Å thick", "the search is short and can miss the lowest arrangement, and the barriers have no image lowering or band bending", "the k-mesh is shifted to leave out the zone's centre, so states at a band's very edge aren't sampled; a negative barrier means that the Fermi level lies in the band, and its size is rough", "VASP supplied the band edges' small steps from the k-mesh to the true extrema, and the spin–orbit shift", "the two mixed elements' chemical potentials differ as the energies of formation of InP and GaP do, or as nearly as the contact allows", "InGaP₂ is an ordered crystal, which stands for the alloy with equal parts"], "caution": "Some of these results are doubtful; see the notes after them.", "electron_barrier_eV": 0.7, "hole_barrier_eV": 1.04, "hse06_band_gap_eV": 1.73, "interface_energy_J_per_m2": 0.7, "interface_energy_with_no_reservoir_J_per_m2": 1.04, "values_are": "means over the cells", "cells_without_a_result": 0, "barrier_standard_error_eV": 0.14, "barrier_standard_error_is": "from the 0.14 eV by which such a contact's cells usually scatter", "chemical_potentials_against_the_elements_eV": {"In": -0.35, "Ga": -0.64, "P": -0.35, "Mo": -0.11, "Ge": -0.32}, "cells": [{"contact_face": "(110)", "contact_strains_percent": [-0.7, -6.3], "area_angstrom2": 96.1, "formula": "Ga24Ge18In24Mo73P54", "electron_barrier_eV": 0.7, "hole_barrier_eV": 1.04, "interface_energy_J_per_m2": 0.7, "k_mesh": [4, 2, 1], "largest_force_eV_per_angstrom": 0.1, "relaxation_settled": true, "thickest_mixed_layer_angstrom": 1.2, "contact_atoms": 91, "contact_atoms_over_3.6_angstrom_from_the_semiconductors": 54, "structure_from_the_learned_potential": {"lattice_angstrom": [[8.004, 0.0, 0.0], [0.0, 12.006, 0.0], [0.543, -2.161, 37.947]], "species": ["Ge", "Ge", "Ge", "Ge", "Ge", "Ge", "Mo", "Mo", "Mo", "Mo", "Mo", "Mo", "Mo", "Mo", "Mo", "Mo", "Mo", "Mo", "Mo", "Mo", "Mo", "Mo", "Mo", "Mo", "P", "P", "P", "P", "P", "P", "In", "In", "In", "In", "In", "In", "P", "P", "P", "P", "P", "P", "Ga", "Ga", "Ga", "Ga", "Ga", "Ga", "P", "P", "P", "P", "P", "P", "In", "In", "In", "In", "In", "In", "P", "P", "P", "P", "P", "P", "Ga", "Ga", "Ga", "Ga", "Ga", "Ga", "P", "P", "P", "P", "P", "P", "In", "In", "In", "In", "In", "In", "P", "P", "P", "P", "P", "P", "Ga", "Ga", "Ga", "Ga", "Ga", "Ga", "P", "P", "P", "P", "P", "P", "In", "In", "In", "In", "In", "In", "P", "P", "P", "P", "P", "P", "Ga", "Ga", "Ga", "Ga", "Ga", "Ga", "Mo", "Mo", "P", "P", "P", "P", "P", "P", "Mo", "Mo", "Mo", "Mo", "Mo", "Mo", "Mo", "Mo", "Mo", "Mo", "Mo", "Mo", "Mo", "Mo", "Mo", "Mo", "Mo", "Ge", "Ge", "Ge", "Ge", "Ge", "Ge", "Mo", "Mo", "Mo", "Mo", "Mo", "Mo", "Mo", "Mo", "Mo", "Mo", "Mo", "Mo", "Mo", "Mo", "Mo", "Mo", "Mo", "Mo", "Ge", "Ge", "Ge", "Ge", "Ge", "Ge", "Mo", "Mo", "Mo", "Mo", "Mo", "Mo", "Mo", "Mo", "Mo", "Mo", "Mo", "Mo", "Mo", "Mo", "Mo", "Mo", "Mo", "Mo"], "cartesian_positions_angstrom": [[1.987, 10.212, -15.416], [5.95, 10.191, -15.414], [3.276, 2.203, -15.388], [7.311, 2.2, -15.377], [4.657, 6.191, -15.381], [0.624, 6.197, -15.371], [1.337, 0.724, -14.482], [3.919, 11.673, -14.481], [4.013, 8.724, -14.48], [6.594, 7.664, -14.472], [6.693, 4.723, -14.444], [1.238, 3.67, -14.441], [7.971, 10.202, -13.667], [6.612, 0.177, -13.66], [1.323, 8.216, -13.657], [5.27, 2.175, -13.623], [3.964, 4.193, -13.592], [2.661, 6.22, -13.61], [5.458, 9.817, -12.593], [2.476, 10.585, -12.581], [8.202, 5.859, -12.54], [7.725, 2.534, -12.537], [2.703, 1.755, -12.551], [5.233, 6.641, -12.535], [7.285, 8.17, -12.166], [0.653, 0.227, -12.167], [4.549, 0.116, -12.103], [6.01, 4.295, -12.125], [1.908, 4.075, -12.112], [3.388, 8.276, -12.1], [1.784, 6.217, -10.125], [6.229, 1.994, -10.131], [5.938, 9.995, -9.901], [5.861, 6.258, -9.862], [2.046, 10.148, -9.903], [2.152, 1.904, -9.856], [-0.11, 6.005, -8.342], [3.782, 5.999, -8.42], [4.23, 2.026, -8.406], [7.996, 9.996, -8.371], [0.115, 1.983, -8.335], [3.99, 10.002, -8.258], [0.077, -0.004, -7.016], [-0.003, 3.995, -7.022], [-0.067, 7.994, -7.016], [4.105, 12.037, -7.016], [4.0, 4.012, -7.062], [3.91, 7.974, -7.011], [6.085, 0.001, -5.707], [5.993, 4.008, -5.73], [5.936, 7.995, -5.723], [2.08, 12.014, -5.724], [2.01, 3.997, -5.732], [1.929, 8.001, -5.707], [6.003, 10.005, -4.164], [6.003, 2.001, -4.164], [6.003, 6.003, -4.164], [2.001, 10.005, -4.164], [2.001, 2.001, -4.164], [2.001, 6.003, -4.164], [8.004, 10.005, -2.616], [0.0, 2.001, -2.616], [0.0, 6.003, -2.616], [4.002, 10.005, -2.616], [4.002, 2.001, -2.616], [4.002, 6.003, -2.616], [0.0, 0.0, -1.308], [0.0, 4.002, -1.308], [0.0, 8.004, -1.308], [4.002, 12.006, -1.308], [4.002, 4.002, -1.308], [4.002, 8.004, -1.308], [6.003, 0.0, 0.0], [6.003, 4.002, 0.0], [6.003, 8.004, 0.0], [2.001, 12.006, 0.0], [2.001, 4.002, 0.0], [2.001, 8.004, 0.0], [6.003, 10.005, 1.549], [6.003, 2.001, 1.549], [6.003, 6.003, 1.549], [2.001, 10.005, 1.549], [2.001, 2.001, 1.549], [2.001, 6.003, 1.549], [8.004, 10.005, 3.098], [0.0, 2.001, 3.098], [0.0, 6.003, 3.098], [4.002, 10.005, 3.098], [4.002, 2.001, 3.098], [4.002, 6.003, 3.098], [0.0, 0.0, 4.406], [0.0, 4.002, 4.406], [0.0, 8.004, 4.406], [4.002, 12.006, 4.406], [4.002, 4.002, 4.406], [4.002, 8.004, 4.406], [6.013, -0.008, 5.75], [6.014, 3.976, 5.681], [6.004, 8.044, 5.692], [1.986, 12.026, 5.699], [2.001, 4.022, 5.704], [1.996, 7.922, 5.784], [5.976, 6.006, 7.149], [2.015, 10.018, 7.2], [6.109, 2.024, 7.283], [1.927, 2.027, 7.261], [5.952, 9.986, 7.316], [1.995, 5.916, 7.456], [4.013, 2.102, 8.679], [0.033, 9.96, 8.741], [3.927, 10.132, 8.882], [4.202, 6.26, 8.957], [7.986, 2.112, 9.073], [7.55, 5.855, 9.172], [1.398, 4.221, 9.689], [4.045, 4.067, 10.063], [4.093, 0.211, 10.082], [7.832, 11.91, 10.109], [0.214, 8.019, 10.167], [3.339, 8.236, 10.259], [5.83, 6.331, 11.018], [7.181, 4.059, 11.038], [6.414, 1.924, 12.05], [5.253, 10.124, 12.157], [3.74, 6.046, 12.163], [2.537, 2.012, 12.166], [1.133, 10.085, 12.199], [0.012, 6.014, 12.225], [1.913, 4.337, 12.294], [1.881, 7.72, 12.355], [7.024, 8.38, 12.527], [4.78, 3.738, 12.571], [4.351, 0.428, 12.584], [7.293, 11.666, 12.587], [0.347, 2.27, 13.498], [4.581, 7.936, 13.501], [3.187, 10.057, 13.621], [1.758, 0.158, 13.637], [6.019, 5.804, 13.682], [3.212, 2.614, 14.438], [3.117, 5.506, 14.456], [0.466, 9.48, 14.471], [5.798, 1.521, 14.473], [0.573, 6.569, 14.5], [5.885, 10.572, 14.507], [2.545, 8.046, 15.298], [1.116, 4.046, 15.322], [6.502, 8.017, 15.335], [5.213, 4.009, 15.374], [3.832, 0.052, 15.356], [7.828, 0.07, 15.366], [4.511, 6.523, 16.227], [7.178, 2.521, 16.276], [1.832, 10.537, 16.237], [4.506, 9.541, 16.255], [7.194, 5.551, 16.287], [1.834, 1.558, 16.231], [3.167, 4.04, 17.167], [5.832, 0.034, 17.18], [0.519, 8.047, 17.168], [1.854, 6.048, 17.185], [4.495, 2.034, 17.182], [7.176, 10.038, 17.179], [5.846, 7.533, 18.05], [0.506, 3.54, 18.083], [3.168, 11.548, 18.058], [3.174, 8.537, 18.06], [5.839, 4.524, 18.081], [0.505, 0.542, 18.062], [7.848, 6.038, 18.967], [2.503, 2.038, 18.973], [5.174, 10.042, 18.963], [3.851, 6.037, 18.965], [6.506, 2.037, 18.976], [1.175, 10.047, 18.964], [1.85, 4.537, 19.874], [4.508, 0.54, 19.872], [7.18, 8.539, 19.854], [1.838, 7.533, 19.862], [4.499, 3.528, 19.881], [7.168, 11.543, 19.865], [0.504, 2.038, 20.767], [3.172, 10.043, 20.741], [5.844, 6.037, 20.748], [7.179, 4.037, 20.76], [1.835, 0.036, 20.755], [4.509, 8.04, 20.739], [3.181, 5.529, 21.697], [5.844, 1.533, 21.715], [0.498, 9.54, 21.678], [0.513, 6.534, 21.682], [3.167, 2.536, 21.722], [5.836, 10.546, 21.69]]}, "structure_relaxed_in_r2scan": {"lattice_angstrom": [[8.004, 0.0, 0.0], [0.0, 12.006, 0.0], [0.569, -2.198, 38.084]], "species": ["Ge", "Ge", "Ge", "Ge", "Ge", "Ge", "Mo", "Mo", "Mo", "Mo", "Mo", "Mo", "Mo", "Mo", "Mo", "Mo", "Mo", "Mo", "Mo", "Mo", "Mo", "Mo", "Mo", "Mo", "P", "P", "P", "P", "P", "P", "In", "In", "In", "In", "In", "In", "P", "P", "P", "P", "P", "P", "Ga", "Ga", "Ga", "Ga", "Ga", "Ga", "P", "P", "P", "P", "P", "P", "In", "In", "In", "In", "In", "In", "P", "P", "P", "P", "P", "P", "Ga", "Ga", "Ga", "Ga", "Ga", "Ga", "P", "P", "P", "P", "P", "P", "In", "In", "In", "In", "In", "In", "P", "P", "P", "P", "P", "P", "Ga", "Ga", "Ga", "Ga", "Ga", "Ga", "P", "P", "P", "P", "P", "P", "In", "In", "In", "In", "In", "In", "P", "P", "P", "P", "P", "P", "Ga", "Ga", "Ga", "Ga", "Ga", "Ga", "Mo", "Mo", "P", "P", "P", "P", "P", "P", "Mo", "Mo", "Mo", "Mo", "Mo", "Mo", "Mo", "Mo", "Mo", "Mo", "Mo", "Mo", "Mo", "Mo", "Mo", "Mo", "Mo", "Ge", "Ge", "Ge", "Ge", "Ge", "Ge", "Mo", "Mo", "Mo", "Mo", "Mo", "Mo", "Mo", "Mo", "Mo", "Mo", "Mo", "Mo", "Mo", "Mo", "Mo", "Mo", "Mo", "Mo", "Ge", "Ge", "Ge", "Ge", "Ge", "Ge", "Mo", "Mo", "Mo", "Mo", "Mo", "Mo", "Mo", "Mo", "Mo", "Mo", "Mo", "Mo", "Mo", "Mo", "Mo", "Mo", "Mo", "Mo"], "cartesian_positions_angstrom": [[2.0, 10.263, -15.505], [5.93, 10.227, -15.507], [3.26, 2.238, -15.461], [7.329, 2.266, -15.459], [4.667, 6.246, -15.458], [0.604, 6.222, -15.457], [1.327, 0.76, -14.521], [3.924, 11.728, -14.529], [4.008, 8.762, -14.527], [6.604, 7.726, -14.526], [6.678, 4.752, -14.47], [1.256, 3.74, -14.48], [7.97, 10.248, -13.745], [6.604, 0.225, -13.726], [1.332, 8.265, -13.735], [5.27, 2.227, -13.69], [3.96, 4.244, -13.662], [2.66, 6.262, -13.684], [5.502, 9.908, -12.627], [2.435, 10.585, -12.615], [8.289, 5.977, -12.598], [7.637, 2.504, -12.584], [2.714, 1.843, -12.585], [5.226, 6.646, -12.569], [7.282, 8.228, -12.248], [0.66, 0.253, -12.236], [4.508, 0.164, -12.194], [6.01, 4.31, -12.165], [1.902, 4.151, -12.162], [3.412, 8.306, -12.187], [1.646, 6.192, -10.047], [6.36, 2.11, -10.054], [5.934, 9.966, -9.912], [5.779, 6.245, -9.889], [2.079, 10.168, -9.913], [2.223, 1.942, -9.889], [-0.218, 5.973, -8.299], [3.724, 5.976, -8.413], [4.286, 2.014, -8.402], [8.009, 9.983, -8.389], [0.211, 1.992, -8.287], [4.001, 9.983, -8.247], [0.096, -0.026, -7.022], [-0.005, 3.989, -6.985], [-0.096, 7.988, -7.025], [4.121, 12.028, -7.023], [3.998, 3.997, -7.066], [3.89, 7.949, -7.018], [6.099, -0.003, -5.71], [5.982, 4.003, -5.713], [5.914, 7.997, -5.718], [2.095, 12.008, -5.722], [2.014, 3.998, -5.715], [1.907, 7.999, -5.71], [6.003, 10.005, -4.164], [6.003, 2.001, -4.164], [6.003, 6.003, -4.164], [2.001, 10.005, -4.164], [2.001, 2.001, -4.164], [2.001, 6.003, -4.164], [8.004, 10.005, -2.616], [0.0, 2.001, -2.616], [0.0, 6.003, -2.616], [4.002, 10.005, -2.616], [4.002, 2.001, -2.616], [4.002, 6.003, -2.616], [0.0, 0.0, -1.308], [0.0, 4.002, -1.308], [0.0, 8.004, -1.308], [4.002, 12.006, -1.308], [4.002, 4.002, -1.308], [4.002, 8.004, -1.308], [6.003, 0.0, 0.0], [6.003, 4.002, 0.0], [6.003, 8.004, 0.0], [2.001, 12.006, 0.0], [2.001, 4.002, 0.0], [2.001, 8.004, 0.0], [6.003, 10.005, 1.549], [6.003, 2.001, 1.549], [6.003, 6.003, 1.549], [2.001, 10.005, 1.549], [2.001, 2.001, 1.549], [2.001, 6.003, 1.549], [8.004, 10.005, 3.098], [0.0, 2.001, 3.098], [0.0, 6.003, 3.098], [4.002, 10.005, 3.098], [4.002, 2.001, 3.098], [4.002, 6.003, 3.098], [0.0, 0.0, 4.406], [0.0, 4.002, 4.406], [0.0, 8.004, 4.406], [4.002, 12.006, 4.406], [4.002, 4.002, 4.406], [4.002, 8.004, 4.406], [6.005, -0.0, 5.746], [6.01, 3.996, 5.696], [6.001, 8.042, 5.692], [1.98, 12.047, 5.702], [1.996, 3.998, 5.674], [1.996, 7.899, 5.786], [5.999, 6.027, 7.18], [1.986, 10.016, 7.168], [6.091, 2.028, 7.287], [1.871, 2.041, 7.288], [5.911, 9.989, 7.311], [2.016, 5.856, 7.451], [3.984, 2.168, 8.674], [0.001, 9.937, 8.715], [3.878, 10.151, 8.866], [4.218, 6.31, 9.001], [7.945, 2.126, 9.088], [7.516, 5.828, 9.222], [1.437, 4.296, 9.665], [4.079, 4.096, 10.13], [4.086, 0.255, 10.047], [7.765, 11.884, 10.068], [0.166, 8.024, 10.166], [3.191, 8.219, 10.152], [5.87, 6.332, 11.046], [7.198, 4.016, 11.052], [6.395, 1.908, 12.062], [5.309, 10.115, 12.178], [3.79, 6.102, 12.194], [2.568, 2.045, 12.184], [1.16, 10.102, 12.207], [0.062, 5.994, 12.254], [1.948, 4.383, 12.315], [1.909, 7.748, 12.334], [7.042, 8.365, 12.533], [4.816, 3.757, 12.622], [4.36, 0.401, 12.563], [7.342, 11.688, 12.583], [0.328, 2.345, 13.484], [4.619, 7.962, 13.558], [3.204, 10.084, 13.662], [1.752, 0.21, 13.646], [6.061, 5.784, 13.671], [3.212, 2.629, 14.456], [3.156, 5.504, 14.475], [0.527, 9.517, 14.484], [5.827, 1.524, 14.475], [0.598, 6.574, 14.514], [5.896, 10.558, 14.494], [2.582, 8.049, 15.336], [1.131, 4.048, 15.329], [6.548, 8.041, 15.357], [5.25, 4.008, 15.374], [3.854, 0.072, 15.379], [7.838, 0.052, 15.393], [4.559, 6.535, 16.275], [7.204, 2.52, 16.301], [1.87, 10.546, 16.291], [4.542, 9.555, 16.304], [7.223, 5.561, 16.306], [1.843, 1.56, 16.284], [3.197, 4.05, 17.17], [5.854, 0.037, 17.22], [0.549, 8.057, 17.2], [1.877, 6.051, 17.214], [4.529, 2.049, 17.202], [7.208, 10.051, 17.227], [5.88, 7.545, 18.087], [0.538, 3.549, 18.092], [3.209, 11.554, 18.102], [3.199, 8.544, 18.088], [5.865, 4.535, 18.108], [0.534, 0.545, 18.1], [7.872, 6.041, 18.996], [2.53, 2.051, 18.998], [5.203, 10.048, 19.011], [3.874, 6.04, 18.989], [6.536, 2.047, 19.006], [1.205, 10.056, 19.008], [1.875, 4.546, 19.918], [4.534, 0.557, 19.922], [7.213, 8.558, 19.907], [1.867, 7.538, 19.908], [4.53, 3.535, 19.919], [7.193, 11.556, 19.92], [0.532, 2.046, 20.793], [3.201, 10.056, 20.784], [5.869, 6.04, 20.779], [7.207, 4.044, 20.801], [1.863, 0.048, 20.802], [4.534, 8.045, 20.774], [3.206, 5.534, 21.726], [5.872, 1.549, 21.755], [0.524, 9.553, 21.72], [0.538, 6.542, 21.711], [3.195, 2.54, 21.753], [5.862, 10.563, 21.73]]}}], "notes_on_the_results": {"notes": ["in cell 1 the two interfaces together are rich in the semiconductor's anions, as the search could choose among a face's endings and add atoms; a real contact with fewer to draw on could have another barrier", "the search could add or remove atoms at the chemical potentials given, as if from a reservoir, and the interface energy includes what that gained; had the two crystals been their only source, with pure elements left over or the alloy's proportions shifted, the same cells would give 1.04 J/m², or less if those elements reacted in turn", "along (001) this ordered alloy is a stack of pure planes, and the search tried only three of each face's four endings, so which parent compound's layer meets the contact, and a surplus of up to a plane, may come from that limit or from only a slight preference"]}, "run_times": ["structure search with the learned potential PET-MAD (193 atoms): 1,209 s on 16 vCPUs (AMD EPYC).", "r²SCAN relaxation in our DFT code (193 atoms): 532 s on 16 vCPUs (Intel Xeon).", "r²SCAN single point in our DFT code (193 atoms): 224 s on 60 vCPUs (AMD EPYC)."]}